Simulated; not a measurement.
{"material": "amorphous Mg₀.₈Hf₀.₂O₁.₂ on 4H-SiC", "family": "amorphous insulators on GaN and silicon carbide", "design": {"channel": "4H-SiC", "host": "Mg", "guest": "Hf", "share": 0.2, "nitrogen": 0}, "what": "one cell of amorphous Mg₀.₈Hf₀.₂O₁.₂", "formula": "Hf11Mg44O66", "method": "Quenched from the melt with the learned potential PET-MAD, which also gave the vibrations, and relaxed with its cell in r²SCAN (our DFT code). The gap with vibrations is from one snapshot, so its difference from the gap at rest is noisy. A gap is at Γ. It passes over one filled level for every 20 anions, and up to as many empty ones that are spread over fewer than ten atoms. The optical permittivity is from r²SCAN in VASP.", "check_against_measurements": {"summary": "Barriers for holes were compared with 18 photoemission values from three groups, mostly of simple oxides on GaN. A change of insulator within one group's values was 0.63 eV off, against 1.03 eV for predicting no change, but among the metal oxides alone it was hardly better than predicting no change. Barriers for electrons failed the same check (1.6 eV off, no better than no change), and oxynitrides, the interface's own dipole and the other properties are unchecked.", "properties": {"barrier for holes": {"bar": "missed, with an error in a change of 0.63 eV, where 0.5 was allowed and predicting no change gives 1.03", "least_change_taken_as_resolved": "0.65 eV"}}, "failed": {"barrier for electrons": "an error in a change of 1.63 eV, against a bar of 0.50 and 1.60 for predicting no change"}}, "known_limit": "Against 12 measured cases on GaN and SiC, ten of this method's conduction edges were within about 0.8 eV, as often high as low. MgO's was about 3 eV too low, and that of an oxide of Al and Ti 1.5 eV too high. So a change in the barrier for electrons between insulators was no better than predicting none.", "caveats": ["By our own rule, a cell is partly crystallised if its cations' strongest Bragg peak is over half a perfect crystal's. Glassy ones have 0.15 to 0.4 of it, and some lie between.", "The hybrid's gaps of these glasses can miss those of real films by about 2 eV either way. Silica's is 9.9 eV against a measured 8.9 (Afanas'ev and Stesmans, 2000), and MgO's barriers on GaN are 2.3 eV for holes and 0.1 for electrons, against a measured 1.2 and 2.8 (Supardan and colleagues, 2019)."], "quench_ps": 14.1, "partly_crystallised": false, "density_g_cm3": 4.824, "optical_permittivity_zz": 3.213, "gap_ev": {"r2scan": 3.901, "hse06": 4.865, "dielectric_dependent_pbe0": 6.175, "dielectric_dependent_pbe0_with_vibrations": 5.982}, "cations": {"Hf": {"anions_around": 6.0, "median_bond_angstrom": 2.08}, "Mg": {"anions_around": 4.864, "median_bond_angstrom": 2.043}}, "largest_force_left_ev_angstrom": 0.01, "structure_from_learned_potential": {"lattice_angstrom": [[11.233, 0.0, 0.0], [0.0, 11.233, 0.0], [0.0, 0.0, 11.233]], "sites_fractional": [["O", 0.9238, 0.7167, 0.7283], ["Mg", 0.1648, 0.4562, 0.2534], ["O", 0.4273, 0.0305, 0.4697], ["O", 0.5012, 0.5607, 0.2224], ["Mg", 0.4037, 0.4269, 0.1346], ["O", 0.3942, 0.8462, 0.8145], ["Mg", 0.5446, 0.0322, 0.1847], ["O", 0.7703, 0.0911, 0.8542], ["Hf", 0.1578, 0.3679, 0.0063], ["O", 0.8797, 0.4775, 0.5292], ["O", 0.0112, 0.8041, 0.2154], ["O", 0.7496, 0.7017, 0.3719], ["Mg", 0.1379, 0.9308, 0.2486], ["O", 0.0178, 0.0591, 0.7477], ["Mg", 0.5793, 0.8487, 0.0321], ["O", 0.512, 0.8655, 0.2224], ["Mg", 0.6817, 0.8442, 0.2923], ["Hf", 0.0563, 0.6573, 0.8417], ["Hf", 0.1749, 0.1668, 0.7554], ["Hf", 0.5965, 0.0306, 0.5494], ["Mg", 0.3347, 0.7238, 0.7094], ["Mg", 0.0691, 0.2166, 0.3334], ["Mg", 0.2849, 0.2144, 0.2198], ["Mg", 0.2432, 0.4874, 0.7014], ["O", 0.9177, 0.1785, 0.2362], ["Mg", 0.681, 0.5549, 0.2898], ["Mg", 0.8353, 0.8502, 0.6459], ["O", 0.8178, 0.9485, 0.3381], ["Hf", 0.6027, 0.6997, 0.5124], ["O", 0.2692, 0.537, 0.5204], ["O", 0.2374, 0.0281, 0.8866], ["Mg", 0.8897, 0.2015, 0.928], ["O", 0.6144, 0.3777, 0.1239], ["O", 0.2463, 0.6284, 0.8273], ["Mg", 0.2395, 0.0327, 0.4626], ["O", 0.0687, 0.04, 0.3756], ["Mg", 0.9856, 0.3431, 0.5457], ["Mg", 0.5601, 0.5333, 0.7353], ["O", 0.4111, 0.3546, 0.4843], ["O", 0.6504, 0.4019, 0.6632], ["O", 0.2468, 0.1912, 0.3907], ["O", 0.0764, 0.3809, 0.3978], ["Mg", 0.0245, 0.3868, 0.7853], ["Mg", 0.1324, 0.6751, 0.1658], ["O", 0.4954, 0.6772, 0.6659], ["O", 0.0146, 0.5406, 0.1961], ["O", 0.2219, 0.0339, 0.6382], ["O", 0.9069, 0.1944, 0.5279], ["O", 0.5082, 0.0346, 0.0088], ["O", 0.6837, 0.5392, 0.8724], ["O", 0.8775, 0.2986, 0.7779], ["Mg", 0.4029, 0.7156, 0.1888], ["Mg", 0.9461, 0.5021, 0.3603], ["O", 0.1294, 0.2989, 0.6388], ["O", 0.7836, 0.4123, 0.3221], ["O", 0.5998, 0.8731, 0.4544], ["O", 0.0999, 0.8341, 0.8489], ["Mg", 0.9252, 0.7842, 0.3754], ["O", 0.4174, 0.4331, 0.7237], ["Mg", 0.3663, 0.0037, 0.741], ["Mg", 0.7818, 0.6888, 0.8362], ["Mg", 0.8331, 0.0272, 0.1818], ["Mg", 0.0591, 0.9949, 0.9075], ["O", 0.4519, 0.4747, 0.9662], ["Mg", 0.3379, 0.6157, 0.9746], ["Mg", 0.4375, 0.1991, 0.4005], ["Hf", 0.4095, 0.5135, 0.3917], ["O", 0.3441, 0.266, 0.0333], ["O", 0.431, 0.7028, 0.43], ["O", 0.5769, 0.2629, 0.8901], ["O", 0.5019, 0.6938, 0.0271], ["O", 0.369, 0.1833, 0.7568], ["O", 0.0325, 0.6579, 0.4377], ["O", 0.206, 0.7754, 0.6111], ["Mg", 0.2327, 0.3415, 0.4813], ["O", 0.5925, 0.5273, 0.4491], ["Mg", 0.724, 0.4081, 0.5043], ["Mg", 0.0998, 0.9037, 0.6691], ["Mg", 0.7934, 0.9512, 0.9539], ["Mg", 0.9628, 0.6098, 0.5938], ["O", 0.2564, 0.6211, 0.2907], ["O", 0.2017, 0.0579, 0.144], ["O", 0.7038, 0.7429, 0.6543], ["Hf", 0.913, 0.0332, 0.459], ["Mg", 0.5631, 0.8203, 0.7607], ["O", 0.9185, 0.6784, 0.9647], ["Hf", 0.4071, 0.3258, 0.8635], ["O", 0.0715, 0.211, 0.9322], ["O", 0.7747, 0.0095, 0.5971], ["Hf", 0.6064, 0.5468, 0.0384], ["O", 0.9357, 0.0307, 0.0287], ["O", 0.8531, 0.3398, 0.0399], ["O", 0.6892, 0.1376, 0.1582], ["Hf", 0.7776, 0.2931, 0.1898], ["Mg", 0.5481, 0.2235, 0.0732], ["O", 0.4533, 0.1679, 0.2258], ["Mg", 0.7203, 0.3636, 0.8155], ["O", 0.6855, 0.8317, 0.8855], ["O", 0.263, 0.7544, 0.0704], ["Mg", 0.428, 0.8764, 0.3852], ["O", 0.3268, 0.3912, 0.2821], ["O", 0.2491, 0.8673, 0.371], ["Mg", 0.5086, 0.3163, 0.6153], ["O", 0.9676, 0.8805, 0.5371], ["Mg", 0.0511, 0.1443, 0.1056], ["Mg", 0.8673, 0.7472, 0.1178], ["Mg", 0.5974, 0.0904, 0.8577], ["O", 0.5964, 0.2005, 0.5088], ["Mg", 0.2593, 0.848, 0.9225], ["O", 0.7552, 0.5987, 0.1275], ["Mg", 0.859, 0.1375, 0.6986], ["Hf", 0.2074, 0.7011, 0.4508], ["O", 0.2221, 0.3548, 0.8368], ["O", 0.1281, 0.2916, 0.1683], ["O", 0.2457, 0.5022, 0.0794], ["Mg", 0.9103, 0.5133, 0.0555], ["O", 0.5444, 0.0005, 0.7142], ["O", 0.0378, 0.4807, 0.9348], ["O", 0.0682, 0.5328, 0.7052], ["O", 0.7434, 0.8803, 0.1178], ["Mg", 0.3292, 0.0807, 0.0238]]}, "structure_after_r2scan": {"lattice_angstrom": [[11.048, -0.017, 0.138], [-0.017, 11.252, 0.051], [0.138, 0.051, 11.325]], "sites_fractional": [["O", 0.9272, 0.7253, 0.7306], ["Mg", 0.1632, 0.4574, 0.2546], ["O", 0.4284, 0.0324, 0.464], ["O", 0.5024, 0.56, 0.2226], ["Mg", 0.4066, 0.4229, 0.1377], ["O", 0.3965, 0.8462, 0.8108], ["Mg", 0.5392, 0.0304, 0.1837], ["O", 0.7732, 0.0883, 0.853], ["Hf", 0.1577, 0.3666, 0.0106], ["O", 0.8708, 0.4789, 0.5312], ["O", 0.0099, 0.8049, 0.2168], ["O", 0.7505, 0.7002, 0.3644], ["Mg", 0.1386, 0.9296, 0.2487], ["O", 0.0212, 0.061, 0.7515], ["Mg", 0.5788, 0.848, 0.0292], ["O", 0.5087, 0.8635, 0.2229], ["Mg", 0.6788, 0.8427, 0.2891], ["Hf", 0.0583, 0.6605, 0.8415], ["Hf", 0.1787, 0.1687, 0.7512], ["Hf", 0.5976, 0.0331, 0.5424], ["Mg", 0.3354, 0.7237, 0.7097], ["Mg", 0.0601, 0.2211, 0.3436], ["Mg", 0.2794, 0.2121, 0.2221], ["Mg", 0.2423, 0.4855, 0.6989], ["O", 0.9116, 0.1748, 0.2432], ["Mg", 0.6802, 0.5527, 0.2877], ["Mg", 0.8361, 0.8562, 0.6491], ["O", 0.8126, 0.9482, 0.3374], ["Hf", 0.6048, 0.699, 0.509], ["O", 0.2656, 0.5359, 0.5197], ["O", 0.2449, 0.0332, 0.8834], ["Mg", 0.8901, 0.199, 0.9281], ["O", 0.611, 0.3753, 0.1225], ["O", 0.2467, 0.6263, 0.8284], ["Mg", 0.2377, 0.0334, 0.461], ["O", 0.0698, 0.0394, 0.3708], ["Mg", 0.9836, 0.3502, 0.5548], ["Mg", 0.5645, 0.5315, 0.7298], ["O", 0.4117, 0.3541, 0.4857], ["O", 0.6474, 0.3919, 0.6633], ["O", 0.2435, 0.1931, 0.3929], ["O", 0.0733, 0.3859, 0.4012], ["Mg", 0.029, 0.3871, 0.7935], ["Mg", 0.1316, 0.6761, 0.1683], ["O", 0.4981, 0.6767, 0.6645], ["O", 0.0114, 0.5432, 0.1998], ["O", 0.2258, 0.0353, 0.6368], ["O", 0.9204, 0.1955, 0.5226], ["O", 0.5075, 0.0306, 0.0075], ["O", 0.6875, 0.538, 0.8693], ["O", 0.8821, 0.2977, 0.7765], ["Mg", 0.4014, 0.7133, 0.1884], ["Mg", 0.9414, 0.5047, 0.3646], ["O", 0.1343, 0.3043, 0.6405], ["O", 0.7806, 0.4083, 0.3213], ["O", 0.5993, 0.8726, 0.454], ["O", 0.1032, 0.8378, 0.8522], ["Mg", 0.922, 0.7848, 0.3758], ["O", 0.4165, 0.437, 0.725], ["Mg", 0.3692, 0.0053, 0.7398], ["Mg", 0.7845, 0.6896, 0.8397], ["Mg", 0.8298, 0.0246, 0.181], ["Mg", 0.0647, 0.0006, 0.9112], ["O", 0.4528, 0.4733, 0.9654], ["Mg", 0.3376, 0.614, 0.9748], ["Mg", 0.4363, 0.2023, 0.3969], ["Hf", 0.4101, 0.5131, 0.3933], ["O", 0.3425, 0.2658, 0.0318], ["O", 0.4299, 0.7018, 0.4328], ["O", 0.5785, 0.2601, 0.8907], ["O", 0.5041, 0.6919, 0.0273], ["O", 0.3779, 0.1902, 0.7453], ["O", 0.0276, 0.6598, 0.442], ["O", 0.2048, 0.7731, 0.6133], ["Mg", 0.2307, 0.3437, 0.4794], ["O", 0.5927, 0.5264, 0.4493], ["Mg", 0.7173, 0.3982, 0.5014], ["Mg", 0.1005, 0.9044, 0.671], ["Mg", 0.797, 0.9492, 0.9531], ["Mg", 0.9535, 0.611, 0.5982], ["O", 0.2552, 0.6242, 0.2916], ["O", 0.2003, 0.0567, 0.1421], ["O", 0.7095, 0.7416, 0.6461], ["Hf", 0.911, 0.0343, 0.4538], ["Mg", 0.5672, 0.8203, 0.7556], ["O", 0.9198, 0.6806, 0.9663], ["Hf", 0.4084, 0.3284, 0.8629], ["O", 0.0727, 0.2098, 0.9364], ["O", 0.7757, 0.0145, 0.596], ["Hf", 0.6079, 0.545, 0.0366], ["O", 0.9344, 0.0318, 0.0307], ["O", 0.8578, 0.3361, 0.0444], ["O", 0.6871, 0.1345, 0.1557], ["Hf", 0.7745, 0.2896, 0.1913], ["Mg", 0.5483, 0.2213, 0.0694], ["O", 0.4501, 0.1684, 0.2228], ["Mg", 0.721, 0.3613, 0.812], ["O", 0.6879, 0.8332, 0.8807], ["O", 0.2634, 0.7541, 0.0693], ["Mg", 0.4273, 0.8746, 0.3867], ["O", 0.3259, 0.3915, 0.2863], ["O", 0.2473, 0.8669, 0.3731], ["Mg", 0.4998, 0.3077, 0.6195], ["O", 0.969, 0.8859, 0.5357], ["Mg", 0.0472, 0.1448, 0.1118], ["Mg", 0.8679, 0.7449, 0.1209], ["Mg", 0.5987, 0.0881, 0.854], ["O", 0.6014, 0.2032, 0.5007], ["Mg", 0.2633, 0.8505, 0.9238], ["O", 0.7556, 0.5953, 0.1258], ["Mg", 0.8645, 0.1375, 0.6973], ["Hf", 0.2053, 0.701, 0.4532], ["O", 0.2222, 0.3546, 0.8394], ["O", 0.1239, 0.2916, 0.173], ["O", 0.2467, 0.4995, 0.0838], ["Mg", 0.9113, 0.5131, 0.0593], ["O", 0.5477, 0.0021, 0.7079], ["O", 0.0406, 0.4826, 0.9387], ["O", 0.0628, 0.5332, 0.707], ["O", 0.7426, 0.8772, 0.1153], ["Mg", 0.3288, 0.0834, 0.023]]}, "run_times": ["r²SCAN and HSE06 on the channel's crystal in our DFT code (8 atoms): 8 s on 16 vCPUs (Intel Xeon).", "melt, quench and vibrations of the glass with PET-MAD, 6 runs (121 atoms): 2,111 to 2,794 s each on 4 vCPUs (AMD EPYC).", "r²SCAN relaxation of the glass in our DFT code, 6 runs (121 atoms): 128 to 686 s each on 16 vCPUs (AMD EPYC, Intel Xeon).", "levels of the glass in our DFT code, once with HSE06 and twice with dielectric-dependent PBE0, 6 runs (121 atoms): 360 to 688 s each on 16 vCPUs (AMD EPYC, Intel Xeon).", "melt and quench of the insulator on the channel with PET-MAD, 10 runs (290 atoms): 724 to 1,868 s each on 16 vCPUs (AMD EPYC, Intel Xeon).", "r²SCAN relaxation of the stack in our DFT code, 10 runs (386 atoms): 193 to 521 s each on 16 vCPUs (AMD EPYC, Intel Xeon)."]}